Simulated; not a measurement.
{"formula": "MgTi2CrIr2Al2", "space_group": "P-4m2", "property": "Bader charges", "method": {"name": "r²SCAN, with Bader's analysis of the density", "program": "our DFT code", "known_error": "In our tests on over 100 crystals, our DFT code's and VASP's mean charges of an element differed by 0.01 e in the median, and by about 0.3 e at most, in perchlorates, where our DFT code's match a calculation with all the electrons."}, "notes": ["Sites are numbered by element in the order of the structure's list, and are given only where an element's atoms differ by 0.05 e or more.", "A range is over the atoms of one site, which the magnetic order or its distortion makes unlike.", "A Bader charge is not an oxidation state: in a salt it's usually smaller, and in an alloy it also counts how the atoms share the space.", "Our own script averages the atoms' charges, and gives any maximum of the density on a bond between two like atoms of a non-metal or metalloid to those atoms.", "Electrons between the atoms, as in an electride, count as an atom's unless the density has a maximum there.", "The values leave out spin–orbit coupling.", "The remaining notes are on the crystal's structure and ground state.", "r²SCAN puts the magnetic metals Cr, Fe and Co too low in energy beside many of their compounds, so one that has been made can seem unstable, most of all where that element is among its competing phases.", "r²SCAN can give a metal moments that are too large, or that the real one lacks, and can choose the wrong order."], "caution": "The crystal's structure or ground state is in some doubt; see the notes after the results.", "values": {"mean_charges_e": {"Mg": 1.55, "Ti": 1.32, "Cr": 0.12, "Ir": -3.73, "Al": 1.57}, "charges_of_unlike_sites_e": {"Cr": {"from": -0.12, "to": 0.35}, "Ir1": {"from": -3.92, "to": -3.72}, "Ir2": -3.63, "Al": {"from": 1.53, "to": 1.6}}, "mean_basin_volumes_Å3": {"Mg": 5.2, "Ti": 9.9, "Cr": 13.2, "Ir": 31.3, "Al": 7.6}}, "structure": {"cell": {"a": 4.334, "c": 6.189}, "sites": [["Mg", "1a", 0, 0, 0], ["Ti", "2g", 0, 0.5, 0.2591], ["Cr", "1c", 0.5, 0.5, 0.5], ["Ir", "1b", 0.5, 0.5, 0], ["Ir", "1d", 0, 0, 0.5], ["Al", "2g", 0, 0.5, 0.7443]], "relaxed_in": "r²SCAN", "starting_structure": "a calculated one from the Open Quantum Materials Database"}, "ground_state": {"method": "r²SCAN", "program": "our DFT code", "energy_above_hull_meV_per_atom": 33, "magnetic_order": "ferrimagnetic", "kind_of_order_is_decided_in_this_method": false}, "notes_on_the_results": {"notes": ["The remaining notes are on the crystal's structure and ground state.", "The magnetic order is undecided, since the runs disagree on how the lowest states rank.", "In its magnetic order, a distortion shifts atoms by up to 0.07 Å, which is averaged out in the structure that is given."]}, "run_times": {"this_property": ["Our DFT code, r²SCAN single point with Bader charges (16 atoms, 432 k-points, spin-polarised): 2.0 min on 16 vCPUs (AMD EPYC)."]}}